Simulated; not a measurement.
{"formula": "Nb4MoIr5", "space_group": "P4/mmm", "property": "plasma frequency and Fermi velocity", "method": {"name": "r²SCAN", "program": "The DFT code and BoltzTraP2 26.3.1", "known_error": "In our tests on 28 metals, its plasma frequencies missed the measured ones by 13% in the median and were mostly too high, most of all in the magnets Fe and FeSn, at 1.7 and 2.6 times the measured."}, "notes": ["BoltzTraP2 interpolated the bands from 5780 irreducible k-points. The sums over the Fermi surface are at 300 K, without spin–orbit coupling. The plasma frequency is Drude's, unscreened. All electrons are taken to have one mean free path λ, which isn't calculated. Correlations that make electrons heavier are left out."], "structure": {"cell": {"a": 2.835, "c": 19.425}, "sites": [["Nb", "2g", 0, 0, 0.1991], ["Nb", "2g", 0, 0, 0.3995], ["Mo", "1a", 0, 0, 0], ["Ir", "1d", 0.5, 0.5, 0.5], ["Ir", "2h", 0.5, 0.5, 0.0958], ["Ir", "2h", 0.5, 0.5, 0.2993]], "relaxed_in": "r²SCAN", "starting_structure": "a calculated one from the Alexandria database"}, "values": {"plasma_frequency_eV": 7.35, "rms_fermi_velocity_1e5_m_per_s": 6.43, "resistivity_times_mean_free_path_1e-16_ohm_m2": 6.34, "lowest_plasma_frequency_eV": 6.6, "highest_plasma_frequency_eV": 7.7, "resistivity_times_mean_free_path_along_best_axis_1e-16_ohm_m2": 5.56, "resistivity_times_mean_free_path_along_worst_axis_1e-16_ohm_m2": 8.84}, "ground_state": {"method": "r²SCAN", "program": "dft", "energy_above_hull_meV_per_atom": 24, "magnetic_order": "none"}, "notes_on_the_results": {"notes": ["The plasma frequency is 7.70 eV in the ab plane and 6.60 along c, with a root mean square of 7.35. On their own k-mesh, these sums have 0.78 states per eV and atom at the Fermi level.", "The resistivity times λ is 5.56 × 10⁻¹⁶ Ω m² in the ab plane and 8.84 along c, with a harmonic mean of 6.34."]}, "run_times": {"this_property": ["r²SCAN single point with band energies (10 atoms, 288 k-points, bands at 70 k-points): 17 s on 4 vCPUs (AMD EPYC).", "r²SCAN single point with band energies, 17 runs (10 atoms, 288 k-points): from 11 s (bands at 155 k-points) to 26 s (bands at 964 k-points) on 16 vCPUs (AMD EPYC), summing to 5.4 min.", "BoltzTraP2, band interpolation and Boltzmann transport, 5 runs (10 atoms, 15 bands): from 20 s (70 irreducible k-points) to 63 s (2,208 irreducible k-points) on 4 vCPUs (AMD EPYC), summing to 2.5 min.", "BoltzTraP2, band interpolation and Boltzmann transport (10 atoms, 15 bands, 5,780 irreducible k-points): 2.8 min on 32 vCPUs (AMD EPYC).", "Together these used 3.1 vCPU-hours."]}}